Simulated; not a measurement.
{"formula": "WS8Cl6", "space_group": "P-1", "property": "electric field gradients and quadrupole couplings", "method": {"name": "r²SCAN+rVV10", "program": "dft", "known_error": "In our tests on 74 crystals, 83 quadrupole couplings of various elements lay typically 10% from the measured ones, and within 25% four times in five, though small ones can be far off."}, "notes": ["The gradients are for atoms at rest. Vzz is the tensor's principal value of largest size. A coupling is the size of eQVzz/h, for the isotope's tabulated quadrupole moment Q (Stone, IAEA, INDC(NDS)-0833, 2021). A site's number counts its element's sites in the structure's order.", "Spin–orbit coupling is left out, which can move the gradients at and beside W. In our tests it moved some heavy elements' by next to nothing, and Bi's in Bi₂Se₃ by over half.", "We haven't compared a gradient at W with measurement, so the known error doesn't cover it."], "caution": "The crystal's structure or ground state is in some doubt; see the notes after the results.", "values": {"sites": {"W": {"Vzz_1e21_V_per_m2": -3.15, "asymmetry": 0.25}, "S1": {"Vzz_1e21_V_per_m2": -25.7, "asymmetry": 0.55, "isotope": "33S", "quadrupole_coupling_size_MHz": 43.1, "highest_NQR_line_MHz": 22.6}, "S2": {"Vzz_1e21_V_per_m2": -25.6, "asymmetry": 0.56, "isotope": "33S", "quadrupole_coupling_size_MHz": 43.0, "highest_NQR_line_MHz": 22.6}, "S3": {"Vzz_1e21_V_per_m2": -25.6, "asymmetry": 0.57, "isotope": "33S", "quadrupole_coupling_size_MHz": 43.0, "highest_NQR_line_MHz": 22.6}, "S4": {"Vzz_1e21_V_per_m2": -25.7, "asymmetry": 0.55, "isotope": "33S", "quadrupole_coupling_size_MHz": 43.2, "highest_NQR_line_MHz": 22.6}, "S5": {"Vzz_1e21_V_per_m2": -25.5, "asymmetry": 0.56, "isotope": "33S", "quadrupole_coupling_size_MHz": 42.7, "highest_NQR_line_MHz": 22.5}, "S6": {"Vzz_1e21_V_per_m2": -25.7, "asymmetry": 0.55, "isotope": "33S", "quadrupole_coupling_size_MHz": 43.1, "highest_NQR_line_MHz": 22.6}, "S7": {"Vzz_1e21_V_per_m2": -25.6, "asymmetry": 0.56, "isotope": "33S", "quadrupole_coupling_size_MHz": 43.0, "highest_NQR_line_MHz": 22.6}, "S8": {"Vzz_1e21_V_per_m2": -25.2, "asymmetry": 0.56, "isotope": "33S", "quadrupole_coupling_size_MHz": 42.3, "highest_NQR_line_MHz": 22.3}, "Cl1": {"Vzz_1e21_V_per_m2": 10.2, "asymmetry": 0.21, "Vzz_axis": "towards a neighbouring W", "isotope": "35Cl", "quadrupole_coupling_size_MHz": 20.2, "highest_NQR_line_MHz": 10.2}, "Cl2": {"Vzz_1e21_V_per_m2": 9.97, "asymmetry": 0.06, "Vzz_axis": "towards a neighbouring W", "isotope": "35Cl", "quadrupole_coupling_size_MHz": 19.7, "highest_NQR_line_MHz": 9.85}, "Cl3": {"Vzz_1e21_V_per_m2": 8.88, "asymmetry": 0.02, "Vzz_axis": "towards a neighbouring W", "isotope": "35Cl", "quadrupole_coupling_size_MHz": 17.5, "highest_NQR_line_MHz": 8.77}, "Cl4": {"Vzz_1e21_V_per_m2": 9.8, "asymmetry": 0.03, "Vzz_axis": "towards a neighbouring W", "isotope": "35Cl", "quadrupole_coupling_size_MHz": 19.4, "highest_NQR_line_MHz": 9.68}, "Cl5": {"Vzz_1e21_V_per_m2": 10.1, "asymmetry": 0.01, "Vzz_axis": "towards a neighbouring W", "isotope": "35Cl", "quadrupole_coupling_size_MHz": 20.0, "highest_NQR_line_MHz": 10.0}, "Cl6": {"Vzz_1e21_V_per_m2": 9.82, "asymmetry": 0.13, "Vzz_axis": "towards a neighbouring W", "isotope": "35Cl", "quadrupole_coupling_size_MHz": 19.4, "highest_NQR_line_MHz": 9.72}}}, "structure": {"cell": {"a": 7.902, "b": 7.916, "c": 12.386, "alpha": 97.28, "beta": 101.25, "gamma": 90.04}, "sites": [["W", "2i", 0.213, 0.2238, 0.3933], ["S", "2i", 0.0572, 0.2429, 0.8334], ["S", "2i", 0.1211, 0.4909, 0.9009], ["S", "2i", 0.2295, 0.0852, 0.9148], ["S", "2i", 0.2623, 0.5982, 0.8031], ["S", "2i", 0.37, 0.8143, 0.1104], ["S", "2i", 0.3771, 0.6162, 0.2042], ["S", "2i", 0.4198, 0.0266, 0.8252], ["S", "2i", 0.4808, 0.41, 0.1256], ["Cl", "2i", 0.065, 0.8668, 0.6114], ["Cl", "2i", 0.1253, 0.5007, 0.3935], ["Cl", "2i", 0.1589, 0.1879, 0.2028], ["Cl", "2i", 0.2609, 0.2574, 0.5827], ["Cl", "2i", 0.3042, 0.9481, 0.3929], ["Cl", "2i", 0.4914, 0.3141, 0.3984]], "relaxed_in": "r²SCAN+rVV10", "starting_structure": "a measured one from the Crystallography Open Database"}, "ground_state": {"method": "r²SCAN+rVV10", "program": "dft", "energy_above_hull_meV_per_atom": 0, "magnetic_order": "none"}, "notes_on_the_results": {"notes": ["By Löwdin's projections, Cl1's p orbital along the axis of Vzz holds 1.65 electrons, and the two across it 1.81 each on average; Cl2's p orbital along the axis of Vzz holds 1.65 electrons, and the two across it 1.81 each on average; Cl5's p orbital along the axis of Vzz holds 1.65 electrons, and the two across it 1.81 each on average. These counts move charge from anions to cations, so they compare only between sites with like neighbours, and to about 0.03 electron. In our tests an imbalance of under 0.2 electron followed the gradient poorly.", "The remaining notes are on the crystal's structure and ground state.", "In our tests on crystals of molecules, so narrow a gap in r²SCAN+rVV10 was typically 25 to 40% narrower than HSE06's."]}, "run_times": {"this_property": ["r²SCAN+rVV10 single point with electric field gradients (30 atoms, 60 k-points): 28 s on 16 vCPUs (AMD EPYC).", "r²SCAN+rVV10 single point (30 atoms, 60 k-points): 33 s on 16 vCPUs (AMD EPYC).", "Together these used 16 vCPU-minutes."]}}